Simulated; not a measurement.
{"formula": "TiSn9O20", "space_group": "C2/m", "property": "point defect", "of": {"defect": "Al on Ti's site"}, "method": {"name": "r²SCAN supercell at one k-point, searched from several starting structures in PBEsol, relaxed in VASP, given its energies by single points in our DFT code, corrected for its size, and set against HSE06's band edges", "program": "VASP 6.6.1 for the supercells' structures, with our DFT code for their energies, our DFT code for the band edges and the permittivity, and pydefect 0.10.1 for the correction", "known_error": "Twenty-four acceptors' levels were 0.26 eV from measured ones on average, and mostly too deep, and localised holes were up to 0.8 eV too deep; formation energies were 0.5 eV off for Schottky and Frenkel pairs, nearly all in halides, and a like calculation of neutral oxygen vacancies was 0.8 eV off. All those tests but the oxygen vacancies' had VASP's energies for the supercells, and not our DFT code's. The cells weren't relaxed again in our DFT code, which would usually change the energies only slightly. A capture's relaxation and emission peak are more sensitive to that."}, "notes": ["Charges from +1 to −1 were calculated, in a supercell of 90 atoms whose images lie 10.0 Å apart. There, at one mean-value k-point, away from Γ, VASP relaxed eight defect structures with PBEsol, and then, with r²SCAN, the best at each charge that the defect held. A relaxation stops, often at its first step in the second functional, once it is predicted to gain under 4 meV more in the first or 8 meV in the second, and that gain is counted. One that runs out of steps may have up to 50 meV left. The size correction (after Kumagai and Oba) uses a static permittivity of 12.7 to 17.0 by axis.", "But for a few atoms, the crystal's cell is nearly 5 copies of a smaller one. The smaller cell's bands and phonon branches are folded into this one's zone, so a gap may be direct, or a state or mode lie at Γ, only by that folding.", "Only the nearest neighbours are listed, so longer bonds may be left out. In such a compound of Ti, HSE06's gap may be too wide as well as too narrow, and the levels' depths err with it. The edges' error also passes into the formation energies of charged states, and of those with a shallow or localised carrier.", "The remaining notes are on the crystal's structure and ground state.", "The gap in r²SCAN is typically 20 to 30% too narrow, by our tests."], "caution": "Some of these results are doubtful; see the notes after them.", "structure": {"cell": {"a": 14.379, "b": 6.705, "c": 7.425, "beta": 92.48}, "sites": [["Ti", "2a", 0, 0, 0], ["Sn", "2c", 0, 0, 0.5], ["Sn", "4i", 0.1976, 0, 0.1988], ["Sn", "4i", 0.1994, 0, 0.7015], ["Sn", "4i", 0.3992, 0, 0.4013], ["Sn", "4i", 0.4012, 0, 0.9022], ["O", "4g", 0, 0.2987, 0], ["O", "4i", 0.0565, 0, 0.2469], ["O", "4i", 0.1329, 0, 0.9428], ["O", "4i", 0.2599, 0, 0.4554], ["O", "4i", 0.338, 0, 0.1451], ["O", "4i", 0.4618, 0, 0.6567], ["O", "8j", 0.1009, 0.1946, 0.5952], ["O", "8j", 0.1999, 0.3056, 0.1976]], "relaxed_in": "r²SCAN", "starting_structure": "a calculated one from the Materials Project"}, "values": {"host_band_gap_eV": 3.27, "stable_charges": [0, -1], "further_charges_may_be_stable": true, "transition_levels": [{"charges": "0/-1", "above_valence_band_eV": 0.91, "below_conduction_band_eV": 2.36, "kind": "hole localised at the defect"}], "formation_energy_with_fermi_level_at_valence_band_top_eV": {"0": 1.84, "-1": 2.75}, "formation_energy_with_fermi_level_in_mid_gap_eV": 1.11, "growth_for_these_energies": {"favours_the_defect": "most", "chemical_potentials_from_elements_at_0_K_eV": {"Al": -6.62, "Ti": -7.78}, "in_equilibrium_with": ["the phases into which the crystal would decompose, in its place", "O₂ gas at 1000 K and 1 bar", "solid TiO₂ from the Materials Project", "solid Al₂O₃ from the Materials Project"]}, "unpaired_electrons": {"0": 1, "-1": 0}, "capture_of_a_carrier": {"charge_before": 0, "captures": "electron", "zero_phonon_line_eV": 2.36, "relaxation_energy_eV": 1.05, "mean_phonon_energy_meV": 59, "huang_rhys_factor": 17.8, "classical_barrier_to_nonradiative_capture_eV": 0.4, "emission_peak_if_radiative_eV": 1.31, "emission_width_at_300_K_eV": 0.65}}, "ground_state": {"method": "r²SCAN", "program": "our DFT code", "energy_above_hull_meV_per_atom": 11, "magnetic_order": "none"}, "notes_on_the_results": {"notes": ["Aligned by the mean electrostatic potential, HSE06's valence-band top lies 0.87 eV below r²SCAN's, and its conduction-band bottom 0.17 eV above r²SCAN's, whose gap is 2.23 eV with the supercell's settings. These values leave out spin–orbit coupling, which hardly changes the ground state's gap. Unless it is said below, a deep level stays put while those edges move, so its depth changes by that edge's shift.", "The formation energies and levels are from single points in our DFT code with r²SCAN, at the same k-point, on the structures that VASP relaxed: the perfect cell's and the defect's at charges of +1, 0 and −1, and also as the trapped hole distorts it. The elements' energies are our DFT code's too, as the chemical potentials are. The structures, the spins, the orbitals that decide which states count and the relaxation that follows a capture are VASP's. So are r²SCAN's own gap and band edges above, and the energy by which the perfect crystal traps a carrier, which therefore compares only roughly with the energies here.", "At the level (0/−1) the hole is localised on a single O (one with 1 Al and 2 Sn neighbours). Its energy is taken from the orbital that it empties, in the distorted cell with that orbital filled, since r²SCAN would spread it out, and moves with the valence-band top from r²SCAN to HSE06. It isn't known whether the defect can turn positive, since no starting structure put a second hole into the first one's distortion.", "At a charge of −1, it has 6 O at 1.94 to 1.98 Å, where Ti had 6 O at 1.97 to 2.00 Å. At a charge of 0 the defect has the localised hole. 77% of its orbital is on one O. The O's bond to Al, of 1.97 Å, lengthens by 0.10 Å, and its 2 bonds to Sn, of 2.05 Å, lengthen by 0.13 Å.", "These energies put the crystal 11 meV per atom above its competing phases of other formulas, which is within the functional's error, so it is taken as level with them, which narrows the chemical potentials' range or fixes them.", "At a charge of 0 the defect can capture an electron from the conduction-band bottom, which frees 2.36 eV. The atoms then move, by 2.2 amu^½ Å in mass-weighted distance, and give 1.05 eV to phonons, so the emission peaks at 1.31 eV. Of that relaxation, 0.31 eV is the correction for the cell's size, mostly for the ions' polarisation beyond it. The motion and its forces are only those within the cell. By the forces that set off that motion, the phonons' mean energy is 59 meV, and so the Huang–Rhys factor is 18. That makes the band 0.59 eV wide at half its height in the cold, and 0.65 eV at 300 K. The two states' parabolas cross 0.40 eV up, which is the classical barrier to capture without light. Any error in HSE06's gap passes into these energies. Stiff modes rule the phonons' mean energy, so the Huang–Rhys factor is a lower bound. In our tests in GaN, this method's emission peaks were 0.15 to 0.9 eV too low.", "By this method a hole also traps itself in the perfect crystal, by 0.32 eV, so no more than the rest of its depth binds it to the defect.", "O₂ is taken as no richer than at 1000 K and 1 bar, and all else is at 0 K. With the Fermi level less than 0.52 eV below the conduction-band bottom its energy is below zero, so it would form until it had pushed the Fermi level back."]}, "run_times": {"this_property": ["Our DFT code, r²SCAN single point, 6 runs: from 18 s (30 atoms, 36 k-points) to 56 s (90 atoms, 1 k-point, spin-polarised) on 4 vCPUs (Intel Xeon), summing to 3.4 min.", "Our DFT code, HSE06 single point (30 atoms, 36 k-points): 89 s on 16 vCPUs (AMD EPYC).", "Our DFT code, r²SCAN single point with band energies, 2 runs (30 atoms, 50 k-points): 29 s (bands at 4 k-points) and 59 s (bands at 13 k-points) on 4 vCPUs (Intel Xeon).", "Our DFT code, r²SCAN DFPT Γ-point phonons, permittivity and Born charges with their ground state (30 atoms, 48 k-points, further k-points of its own for the field's response): 3.4 min on 16 vCPUs (AMD EPYC).", "pydefect, finite-size charge corrections, 16 runs: 2 to 5 s each on 4 vCPUs, summing to 42 s.", "Its runs, timed or not, include those on the perfect crystal, and any on an element, but not those behind its hull of competing phases."]}}